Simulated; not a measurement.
{"formula": "Nb2Au", "space_group": "I4/mmm", "property": "Mössbauer parameters", "of": {"nucleus": "197Au"}, "method": {"name": "r²SCAN", "program": "dft", "known_error": "Those of linear gold(I) were 11 to 38% too small, and those of square-planar gold(III) up to 1.9 mm/s off, most of all where the measured one is near zero."}, "notes": ["Spin–orbit coupling is left out, which can move the gradients at and beside Au. In our tests it moved some heavy elements' by next to nothing, and Bi's in Bi₂Se₃ by over half.", "The line was fitted to shifts from −1.47 to +2.45 mm/s, so one outside that range may be further off."], "structure": {"cell": {"a": 2.806, "c": 13.444}, "sites": [["Nb", "4e", 0, 0, 0.3356], ["Au", "2a", 0, 0, 0]], "relaxed_in": "r²SCAN", "starting_structure": "a calculated one from the Alexandria database"}, "values": {"sites": {"Au": {"isomer_shift_mm_per_s": null, "quadrupole_splitting_mm_per_s": -2.3, "Vzz_1e21_V_per_m2": -21.7, "asymmetry": 0, "Vzz_axis": "along c"}}}, "ground_state": {"method": "r²SCAN", "program": "dft", "energy_above_hull_meV_per_atom": 22, "magnetic_order": "none"}, "notes_on_the_results": {"notes": ["The parameters are for atoms at rest. Velocities are for the γ ray of 77.3 keV. The splitting has the sign of eQVzz, for the ground level's tabulated quadrupole moment Q of +547 mb (Stone, IAEA, INDC(NDS)-0833, 2021).", "At Au the isomer shift comes out as +3.42 mm/s.", "By Löwdin's projections in the DFT code, Au's d orbitals hold 9.56 electrons, and dxy + dx²−y² − (dxz + dyz)/2 − dz² is +0.03, with z along the axis of Vzz. These counts move charge from anions to cations, so they compare only between sites with like neighbours, and to about 0.03 electron. A positive imbalance makes Vzz more positive, but uneven p orbitals, which aren't counted, often outweigh it.", "The isomer shift is against a source in Pt, from the density at the nucleus by a straight line that is fitted to the measured shifts of 12 sites. It misses those by nearly a fifth of their range, so the shift isn't given as a value.", "The remaining notes are on the crystal's structure and ground state.", "Another structure of this formula, one from Alexandria in space group Fmmm, lies 13 meV per atom below the crystal."]}, "run_times": {"this_property": ["r²SCAN single point with electric field gradients (3 atoms, 18,816 k-points): 78 s on 4 vCPUs (Intel Xeon).", "r²SCAN single point with electric field gradients on a coarser k-mesh as a check (3 atoms, 7,776 k-points): 43 s on 4 vCPUs (Intel Xeon).", "r²SCAN single point (3 atoms, 4,608 k-points): 28 s on 4 vCPUs (Intel Xeon).", "Together these used 9.9 vCPU-minutes."]}}